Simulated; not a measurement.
{"formula": "HfTe3", "space_group": "Cmcm", "property": "plasma frequency and Fermi velocity", "method": {"name": "r²SCAN+rVV10", "program": "The DFT code and BoltzTraP2 26.3.1", "known_error": "In our tests on 28 metals, its plasma frequencies missed the measured ones by 13% in the median and were mostly too high, most of all in the magnets Fe and FeSn, at 1.7 and 2.6 times the measured."}, "notes": ["BoltzTraP2 interpolated the bands from 1074 irreducible k-points. The sums over the Fermi surface are at 300 K, without spin–orbit coupling. The plasma frequency is Drude's, unscreened. All electrons are taken to have one mean free path λ, which isn't calculated. Correlations that make electrons heavier are left out."], "caution": "The crystal's structure or ground state is in some doubt; see the notes after the results.", "values": {"plasma_frequency_eV": 3.56, "rms_fermi_velocity_1e5_m_per_s": 7.52, "resistivity_times_mean_free_path_1e-16_ohm_m2": 32.9, "lowest_plasma_frequency_eV": 0.82, "highest_plasma_frequency_eV": 5.61, "resistivity_times_mean_free_path_along_best_axis_1e-16_ohm_m2": 15.4, "resistivity_times_mean_free_path_along_worst_axis_1e-16_ohm_m2": 349}, "structure": {"cell": {"a": 5.892, "b": 20.447, "c": 3.927}, "sites": [["Hf", "4c", 0, 0.1681, 0.25], ["Te", "4c", 0, 0.7247, 0.25], ["Te", "8g", 0.24, 0.9136, 0.25]], "relaxed_in": "r²SCAN+rVV10", "starting_structure": "a calculated one from the Alexandria database"}, "ground_state": {"method": "r²SCAN+rVV10", "program": "dft", "energy_above_hull_meV_per_atom": 19, "magnetic_order": "none"}, "notes_on_the_results": {"notes": ["The plasma frequency is 5.61 eV along a, 2.44 along c and 0.82 along b, with a root mean square of 3.56. On their own k-mesh, these sums have 0.25 states per eV and atom at the Fermi level.", "The resistivity times λ is 15.4 × 10⁻¹⁶ Ω m² along a, 42.7 along c and 349 along b, with a harmonic mean of 32.9.", "The remaining notes are on the crystal's structure and ground state.", "Another structure of this formula, one from the Materials Project in space group P2_1/m, lies 6 meV per atom below the crystal."]}, "run_times": {"this_property": ["r²SCAN+rVV10 single point with band energies, 7 runs (8 atoms, 192 k-points): from 9 s (bands at 68 k-points) to 39 s (bands at 1,074 k-points) on 16 vCPUs (AMD EPYC), summing to 2.5 min.", "BoltzTraP2, band interpolation and Boltzmann transport, 4 runs (8 atoms, 7 bands): from 5 s (68 irreducible k-points) to 13 s (1,074 irreducible k-points) on 4 vCPUs (Intel Xeon), summing to 30 s.", "Together these used 42 vCPU-minutes."]}}